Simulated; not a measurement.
{"formula": "LaAlSi2", "space_group": "P-3m1", "property": "phonon-limited electrical resistivity", "method": {"name": "Harmonic phonons and their coupling to the electrons by linear response in r²SCAN, without spin–orbit coupling, and then the Boltzmann equation, whose result our own script scales to the converged plasma energy", "program": "dft", "known_error": "In our tests it gave 0.35 to 1.6 times the measured resistivities of 37 compounds, and typically 0.85 times."}, "notes": ["The mesh of phonons stands for a supercell 12 Å wide. The electrons' smearing of 0.4 eV, with which the phonons were calculated, can hide a weak charge-density wave. For the sums over the Fermi surface, the phonons and their coupling were interpolated onto a much denser mesh.", "The resistivity that is given without an axis is the inverse of the conductivity's mean over directions, the mean free path is a mean too, and the plasma energy a root mean square.", "In our tests on 20 superconductors, λ in r²SCAN was typically 1.5 times the value inferred from experiment."], "caution": "Some of these results are doubtful; see the notes after them.", "values": {"resistivity_300K_microohm_cm": 29, "resistivity_by_axis_300K_microohm_cm": {"a": 20, "c": 180}, "resistivity_rise_300K_percent_per_K": 0.4, "resistivity_77K_microohm_cm": 3.4, "resistivity_of_8nm_wire_along_best_of_three_axes_300K_microohm_cm": 35, "current_weighted_mean_free_path_300K_nm": 8.9, "drude_lifetime_300K_fs": 12, "electronic_thermal_conductivity_by_wiedemann_franz_300K_W_per_m_K": 25, "plasma_energy_eV": 3.8, "plasma_energy_by_axis_eV": {"a": 4.5, "c": 1.5}, "root_mean_square_fermi_speed_1e6_m_per_s": 0.65, "states_of_both_spins_at_fermi_level_per_eV_per_atom": 0.28, "electron_phonon_coupling_lambda": 0.39, "transport_electron_phonon_coupling": 0.39, "phonon_energy_below_which_half_of_the_transport_coupling_lies_meV": 23, "phonon_energy_below_which_half_of_the_resistivity_at_77K_lies_meV": 14}, "structure": {"cell": {"a": 4.173, "c": 11.535}, "sites": [["La", "2c", 0, 0, 0.1833], ["Al", "2d", "1/3", "2/3", 0.4196], ["Si", "2d", "1/3", "2/3", 0.0052], ["Si", "2d", "1/3", "2/3", 0.641]], "relaxed_in": "r²SCAN", "starting_structure": "a measured one from the Crystallography Open Database"}, "ground_state": {"method": "r²SCAN", "program": "dft", "energy_above_hull_meV_per_atom": 0, "magnetic_order": "none"}, "notes_on_the_results": {"notes": ["In μΩ cm, the resistivity is 1207 times the transport coupling, λ_tr, over the square of the plasma energy in eV, times 0.91 for how fully 300 K excites the phonons, and times 0.98 for the rest: the current favours the states that scatter least, and the bands change within kT of the Fermi level. The rise with temperature and the value at 77 K are by Ziman's formula, which at 77 K lay 10 to 80% above the full Boltzmann equation in our tests.", "The wire is a square one along a, the best of three directions at right angles, whose walls scatter every electron diffusely. Wires in other directions may differ: in our two tests on cubic metals, they gave up to 7% more in NiAl, and about twice as much in ReO₃.", "The mean free path isn't scaled to the converged plasma energy, and its convergence with the mesh for the Fermi surface wasn't checked. With an eighth of the points on the mesh for the Fermi surface, the resistivity comes out 2% lower, and changes by up to 2% along single directions, and the wire's differs by 1%. The full mesh's density of states is within 3% of the converged one. The phonons' own mesh wasn't refined. The phonons were calculated directly at none of the wavevectors that would double the primitive cell, so an instability there could be missed."]}, "run_times": {"this_property": ["r²SCAN single point, 2 runs (8 atoms): 6 s (72 k-points) and 11 s (576 k-points) on 4 vCPUs (AMD EPYC).", "r²SCAN relaxation (8 atoms, 243 k-points, 2 steps): 6 s on 16 vCPUs (AMD EPYC).", "r²SCAN DFPT electron–phonon coupling with its ground state, Boltzmann resistivity and Eliashberg equations (8 atoms, 243 k-points, 9-point q-mesh, 4,608-point fine k- and q-mesh): 39 min on 16 vCPUs (AMD EPYC).", "Together these used 10 vCPU-hours."]}}